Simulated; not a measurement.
{"material": "amorphous Cu₇₅Ni₁₃Zr₁₂", "family": "amorphous metals", "design": {"base": "Cu", "second": "Zr", "second_percent": 12, "third": "Ni", "third_percent": 13, "fourth": null, "fourth_percent": 0}, "nominal_atomic_percent": {"Cu": 75.0, "Ni": 13.0, "Zr": 12.0}, "method": "One cell of this glass, which learned potentials quenched from the melt and DFT then relaxed. One cell's values scatter about the glass's. So fast a quench leaves more disorder than a real glass has, and the composition may really crystallise or unmix. VASP then calculated the cells in r²SCAN at one k-point, without spin. A cell counts as relaxed if no force is over 0.15 eV/Å. A learned potential proposes how the ions follow a strain, and directions in which it slides are pinned. That can leave one cell's modulus a fifth too high. The moduli are Voigt's averages, an upper bound. Neighbours are counted within the mean of their solid-angle shells, and their means are over the atoms. The mean bond length averages each kind of bond's median. The formation energy is from the elements' crystals and molecules, whose runs had their own cutoff and k-meshes, with no correction.", "check_against_measurements": {"summary": "Against measurements on amorphous metals, this method's mean error, and its root-mean-square error in a change, were: density 3% high and 9% (31 cases); Young's modulus 9% low and 17% (58 cases, and 2 with no value). Over amorphous materials of all sorts, they were 1% high and 2% for 50 bond lengths, and 1% high and 13% for 53 coordination numbers. No formation energy or thermal conductivity was compared. Magnetisations were compared almost only for alloys rich in Fe, Co and Ni. The spins start parallel, so a dilute alloy can keep a moment here and really be no ferromagnet, as Co₄₅Y₅₅ did, with 0.12 T.", "properties": {"density": {"bar": "missed, with an error in a change of 9%, against a bar of 5.5% and 80% for predicting no change", "least_change_taken_as_resolved": "10%"}, "Young's modulus": {"bar": "missed, with an error in a change of 17% (20% among films), against a bar of 11% and 81% for predicting no change", "least_change_taken_as_resolved": "22%"}}}, "caution": "Some of these results are doubtful; see the notes after them.", "atoms_in_the_cell": {"Cu": 76, "Ni": 13, "Zr": 12}, "density_g_per_cm3": 8.583, "mean_coordination": 12.218, "mean_bond_length_angstrom": 2.624, "formation_energy_ev_per_atom": -0.032, "failures": ["It gave no elastic constants. The learned potential, which proposes the ions' moves, kept sliding into other minima."], "structure_from_the_learned_potential": {"cubic_cell_side_angstrom": 10.874, "positions_angstrom": {"Cu": [[0.548, 9.37, 9.07], [7.978, 8.28, 5.527], [8.431, 1.882, 5.373], [4.061, 7.079, 1.375], [0.829, 5.383, 7.126], [4.518, 2.528, 5.922], [7.994, 7.313, 7.849], [8.125, 5.78, 1.958], [1.689, 6.351, 2.144], [0.353, 2.978, 7.527], [2.88, 3.688, 7.627], [9.81, 10.556, 4.52], [6.096, 7.724, 9.312], [2.848, 10.325, 9.686], [4.0, 0.118, 5.853], [7.562, 5.663, 6.065], [6.39, 5.493, 8.288], [0.794, 0.218, 0.034], [7.275, 9.416, 10.743], [3.925, 5.912, 8.424], [3.876, 1.17, 7.984], [6.428, 7.321, 0.932], [10.256, 8.239, 4.541], [5.742, 9.304, 5.321], [9.081, 6.213, 4.141], [1.814, 1.734, 9.096], [8.663, 3.813, 3.855], [2.929, 6.343, 6.332], [4.9, 4.824, 6.4], [2.635, 4.005, 5.304], [6.949, 3.386, 6.559], [8.439, 10.768, 6.775], [6.065, 1.709, 4.194], [10.207, 7.13, 1.979], [2.921, 1.664, 3.894], [1.278, 8.067, 6.563], [6.738, 6.638, 3.944], [0.499, 5.312, 4.808], [1.538, 7.359, 4.307], [0.965, 4.45, 0.772], [4.965, 5.631, 10.484], [10.713, 2.647, 10.16], [9.838, 6.669, 6.349], [8.791, 2.262, 7.739], [1.805, 7.149, 8.696], [6.303, 4.262, 4.371], [9.529, 4.135, 6.102], [7.597, 0.531, 8.97], [0.209, 9.276, 2.515], [10.66, 0.875, 6.442], [8.91, 9.343, 8.924], [2.532, 6.026, 10.602], [8.449, 7.023, 10.444], [4.404, 10.476, 3.579], [2.907, 8.569, 2.812], [8.789, 1.273, 3.1], [6.204, 0.902, 6.788], [10.46, 4.878, 2.659], [1.068, 4.583, 9.277], [10.189, 9.258, 6.791], [4.039, 1.344, 10.438], [10.258, 0.623, 8.824], [3.222, 3.694, 9.971], [6.686, 9.34, 7.548], [3.442, 4.725, 1.435], [6.75, 0.104, 2.339], [5.367, 10.471, 9.214], [0.03, 6.446, 10.634], [10.298, 7.337, 8.556], [4.384, 3.429, 3.258], [0.285, 0.706, 2.519], [4.692, 1.37, 1.996], [5.624, 7.147, 6.434], [1.714, 10.593, 7.449], [5.768, 5.249, 2.042], [10.172, 2.716, 1.682]], "Ni": [[5.397, 8.359, 3.072], [2.5, 10.745, 1.917], [3.834, 8.007, 9.979], [2.108, 1.709, 6.21], [1.87, 4.076, 3.09], [9.889, 8.895, 0.261], [3.582, 8.438, 5.112], [7.14, 4.836, 10.661], [9.43, 4.574, 0.363], [8.28, 2.633, 10.181], [7.436, 10.62, 4.561], [6.398, 1.044, 0.138], [5.075, 3.294, 0.592]], "Zr": [[4.772, 9.715, 0.904], [9.047, 0.446, 0.504], [1.653, 10.232, 4.693], [8.159, 8.765, 2.651], [2.17, 2.249, 1.26], [0.278, 2.566, 4.429], [5.906, 2.894, 9.063], [7.251, 2.979, 1.707], [3.824, 8.841, 7.591], [1.674, 8.537, 0.449], [9.083, 4.789, 8.723], [3.978, 6.083, 3.929]]}}, "structure_relaxed_by_dft": {"cubic_cell_side_angstrom": 10.897, "positions_angstrom": {"Cu": [[0.598, 9.39, 9.01], [8.003, 8.305, 5.527], [8.423, 1.881, 5.367], [4.073, 7.101, 1.416], [0.847, 5.353, 7.106], [4.483, 2.557, 5.89], [7.985, 7.305, 7.894], [8.108, 5.732, 2.009], [1.664, 6.407, 2.215], [0.292, 2.954, 7.538], [2.928, 3.686, 7.64], [9.841, 10.518, 4.487], [6.103, 7.701, 9.386], [2.876, 10.376, 9.719], [3.944, 0.149, 5.875], [7.515, 5.621, 6.115], [6.41, 5.477, 8.33], [0.809, 0.236, 10.866], [7.307, 9.412, 10.772], [3.963, 5.948, 8.452], [3.904, 1.233, 7.997], [6.455, 7.318, 0.974], [10.318, 8.175, 4.549], [5.765, 9.444, 5.44], [9.062, 6.193, 4.165], [1.846, 1.807, 9.114], [8.7, 3.794, 3.802], [2.936, 6.419, 6.393], [4.907, 4.861, 6.407], [2.588, 4.099, 5.34], [6.866, 3.326, 6.559], [8.393, 10.778, 6.747], [6.104, 1.684, 4.195], [10.168, 7.091, 1.838], [2.907, 1.661, 3.883], [1.297, 8.185, 6.632], [6.734, 6.632, 3.991], [0.434, 5.345, 4.805], [1.621, 7.342, 4.433], [0.983, 4.49, 0.781], [4.976, 5.64, 10.524], [10.756, 2.669, 10.188], [9.82, 6.645, 6.376], [8.746, 2.276, 7.747], [1.802, 7.106, 8.708], [6.357, 4.224, 4.339], [9.475, 4.119, 6.1], [7.632, 0.534, 8.991], [0.232, 9.21, 2.532], [10.64, 0.863, 6.415], [8.951, 9.38, 8.936], [2.544, 6.036, 10.654], [8.503, 7.035, 10.532], [4.407, 10.512, 3.59], [2.888, 8.583, 2.84], [8.82, 1.25, 3.095], [6.18, 0.885, 6.786], [10.485, 4.897, 2.653], [1.121, 4.543, 9.278], [10.147, 9.247, 6.773], [4.031, 1.37, 10.48], [10.29, 0.652, 8.824], [3.291, 3.723, 10.001], [6.704, 9.341, 7.644], [3.451, 4.747, 1.477], [6.755, 0.073, 2.298], [5.377, 10.517, 9.236], [0.075, 6.446, 10.567], [10.304, 7.38, 8.548], [4.37, 3.429, 3.29], [0.289, 0.65, 2.483], [4.698, 1.384, 1.98], [5.645, 7.2, 6.43], [1.746, 10.717, 7.453], [5.76, 5.247, 2.065], [10.172, 2.716, 1.666]], "Ni": [[5.464, 8.419, 3.145], [2.534, 10.749, 1.86], [3.815, 8.002, 10.021], [2.068, 1.775, 6.182], [1.874, 4.119, 3.125], [9.961, 8.94, 0.211], [3.641, 8.518, 5.135], [7.174, 4.87, 10.68], [9.468, 4.636, 0.366], [8.343, 2.634, 10.223], [7.489, 10.59, 4.474], [6.42, 1.063, 0.126], [5.107, 3.315, 0.618]], "Zr": [[4.779, 9.711, 0.9], [9.076, 0.412, 0.502], [1.634, 10.258, 4.696], [8.197, 8.754, 2.661], [2.144, 2.265, 1.279], [0.267, 2.585, 4.412], [5.965, 2.886, 9.113], [7.291, 2.975, 1.68], [3.828, 8.878, 7.645], [1.668, 8.561, 0.427], [9.145, 4.807, 8.746], [4.021, 6.112, 3.989]]}}, "notes_on_the_results": {"known_limit": "This method's moduli of metallic glasses are probably too high for r²SCAN, because DFT's stresses are taken along the ions' moves that a learned potential proposes. "}, "run_times": ["melt and quench on the learned potential PET-MAD-S 1.6 (with VASP's single points, to correct its pressure), 6 runs (99 to 101 atoms): 6,087 to 7,107 s each on 4 vCPUs (AMD EPYC).", "r²SCAN relaxation in VASP, 6 runs (99 to 101 atoms): 634 to 1,743 s each on 16 vCPUs (AMD EPYC, Intel Xeon).", "r²SCAN elastic constants in VASP, 4 runs (99 to 101 atoms): 1,472 to 2,299 s each on 16 vCPUs (AMD EPYC, Intel Xeon).", "r²SCAN elastic constants in VASP, with no result, 2 runs: 562 to 1,281 s each on 16 vCPUs (AMD EPYC, Intel Xeon)."]}